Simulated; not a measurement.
{"formula": "CdGaON", "space_group": "Pca2_1", "property": "self-trapping of a carrier as a small polaron", "of": {"carrier": "hole"}, "method": {"name": "r²SCAN supercell at one k-point, searched from several distortions in PBEsol, with the carrier's self-interaction avoided by taking its energy from an orbital of the distorted, neutral cell and its forces from a run with a twentieth of it", "program": "VASP 6.6.1, with our DFT code for the permittivities", "known_error": "In 34 cases in oxides and halides, of which only three were free holes, it agreed with measurement on whether a carrier traps itself."}, "notes": ["A starting distortion around a single atom was calculated for N, Ga and O, and for no other element.", "The remaining notes are on the crystal's structure and ground state.", "The gap of an oxide of Zn, Cd, In or tetravalent Sn in r²SCAN is often half the real one."], "structure": {"cell": {"a": 5.803, "b": 6.92, "c": 5.347}, "sites": [["Cd", "4a", 0.0711, 0.1448, 0], ["Ga", "4a", 0.0909, 0.6051, 0.0097], ["O", "4a", 0.0479, 0.1516, 0.4268], ["N", "4a", 0.1042, 0.5937, 0.3694]], "relaxed_in": "r²SCAN", "starting_structure": "a calculated one from the Open Quantum Materials Database"}, "values": {"trapping_energy_eV": 0.0}, "ground_state": {"method": "r²SCAN", "program": "our DFT code", "energy_above_hull_meV_per_atom": 51, "magnetic_order": "none"}, "notes_on_the_results": {"notes": ["The supercell has 64 atoms, and its images lie 10.5 Å apart. In that cell, at one mean-value k-point, away from Γ, VASP relaxed three starting distortions with PBEsol, in which none bound the hole, and then the likeliest of them with r²SCAN. In r²SCAN, at that k-point, the undistorted cell's highest filled orbital is 60% on N, 20% on Ga, 13% on O and 7% on Cd, counting only what lies within spheres about the atoms.", "No self-trapped hole was found. From the likeliest starting structure it spread too far to count as localised in both functionals, even when the forces that it exerts on the atoms were artificially increased. So the trapping energy is given as 0. A large polaron, wider than the cell, isn't ruled out."]}, "run_times": {"this_property": ["Our DFT code, r²SCAN single point (16 atoms, 48 k-points): 13 s on 4 vCPUs (Intel Xeon 6975P-C).", "Our DFT code, r²SCAN DFPT Γ-point phonons, permittivity and Born charges with their ground state (16 atoms, 120 k-points, 1,188-point k-mesh for the density and further k-points of its own for the field's response): 8.2 min on 16 vCPUs (AMD EPYC).", "pydefect, finite-size charge corrections, 2 runs: 3 to 4 s each on 4 vCPUs (AMD EPYC)."]}}